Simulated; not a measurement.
{"formula": "Li2TlAg3Br6", "space_group": "C2/m", "property": "spin–orbit splittings at the band edges", "method": {"name": "r²SCAN with spin–orbit coupling", "program": "dft", "known_error": "In our tests on 11 semiconductors with no atom heavier than tellurium, r²SCAN's split-off energies were typically 5% under the measured ones (in Carrier and Wei, arXiv:cond-mat/0403409), while its gaps are usually too narrow, and its spin splittings have had only one test against measurement (Sakano et al., arXiv:1205.3005)."}, "notes": ["The bands, and so the gap, were made self-consistent with spin–orbit coupling, with no atom moved.", "The crystal has an inversion, which with time reversal keeps every level twofold, so no band's spins are split.", "Coordinates of k are in the reciprocal axes of the conventional cell.", "The remaining notes are on the crystal's structure and ground state.", "r²SCAN+rVV10 puts Cu's and Ag's filled d levels too high, so such a compound's gap is typically 1 to 2 eV too narrow, and can close.", "With spin–orbit coupling a gap in r²SCAN+rVV10 is usually too narrow, so it needn't be nearer the real one than the gap without."], "structure": {"cell": {"a": 18.529, "b": 3.999, "c": 8.568, "beta": 105.41}, "sites": [["Li", "4i", 0.309, 0, 0.6537], ["Tl", "2a", 0, 0, 0], ["Ag", "2c", 0, 0, 0.5], ["Ag", "4i", 0.3293, 0, 0.1813], ["Br", "4i", 0.1652, 0, 0.5386], ["Br", "4i", 0.1811, 0, 0.1076], ["Br", "4i", 0.4777, 0, 0.2693]], "relaxed_in": "r²SCAN+rVV10", "starting_structure": "a calculated one from the Alexandria database"}, "values": {"r²SCAN_gap_without_the_coupling_eV": 2.6, "r²SCAN_gap_with_the_coupling_eV": 2.44, "valence_top_at": "near k = (0.96, 0.21, −0.5)", "conduction_bottom_at": "near k = (0.96, 0.46, 0)", "valence_spin_splitting_meV": 0, "valence_spin_splitting_coefficient_α_eV_Å": 0, "conduction_spin_splitting_meV": 0, "conduction_spin_splitting_coefficient_α_eV_Å": 0}, "ground_state": {"method": "r²SCAN+rVV10", "program": "dft", "energy_above_hull_meV_per_atom": 55, "magnetic_order": "none"}, "notes_on_the_results": {"notes": ["Without the coupling, neither edge is a threefold level that lies clear of the other bands, so no split-off energy is given."]}, "run_times": {"this_property": ["r²SCAN single point, 2 runs (12 atoms): 13 s (36 k-points) and 31 s (144 k-points) on 4 vCPUs (Intel Xeon).", "r²SCAN single point with band energies (12 atoms, 36 k-points, bands at 62 k-points): 14 s on 16 vCPUs (Intel Xeon).", "r²SCAN single point with band energies, 2 runs (12 atoms, 36 k-points): 15 s (bands at 15 k-points) and 19 s (bands at 27 k-points) on 4 vCPUs (Intel Xeon).", "r²SCAN+SOC single point with band energies (12 atoms, 36 k-points, with a search for the band edges over many further k-points): 8 s on 16 vCPUs (AMD EPYC).", "Together these used 11 vCPU-minutes."]}}